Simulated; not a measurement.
{"formula": "Sr3In2Sn2", "space_group": "C2/m", "property": "orbital make-up of the electronic states", "method": {"name": "r²SCAN, with Löwdin's projections of the states", "program": "our DFT code", "known_error": "In our tests on 61 crystals, our DFT code and VASP agreed within 0.05 eV on a centre and 1 point on a share nine times in ten, but another choice of orbitals often changes a share by 10 to 60% of itself, and typically moves a centre by 0.1 eV, or by 0.3 for an early metal's d and 0.7 for a metal's p."}, "notes": ["Our DFT code projects the states on free atoms' orbitals, made orthogonal by Löwdin's method, and our own script averages over energy, so counts and shares are approximate.", "A shell's centre is the mean energy of the middle 80% of its filled states, over all its element's atoms, and its marks are the means around their 10% and 90% points. Its count includes its share of the bonds, so a formally empty shell has one too.", "Energies are from the Fermi level, and states are counted down to −17 eV. A shell may have gaps between its marks, so its centre is a mean and needn't be a level. Weight in a distant band can pull a mark far out, and the centre too.", "Densities of states are of both spins, and are converged to about 5%, except beside narrow peaks and in dips. Those at the Fermi level are averaged over about 0.1 eV, so beside a steep edge they take in its tail.", "The rest of the states lies in shells that aren't named, such as most elements' outer s, or in no orbital, as between the atoms. Most metals' empty p shells aren't projected on, so their neighbours' counts and shares take in part of that weight.", "The empty d shell of Sr is projected on for the shares, and not for the counts.", "The d shell of Sr is wide enough to take in part of the neighbours' states, so its weight at the Fermi level can be too high.", "These states are calculated without spin–orbit coupling, which would split In 5p and Sn 5p."], "caution": "The crystal's structure or ground state is in some doubt; see the notes after the results.", "structure": {"cell": {"a": 12.281, "b": 4.903, "c": 8.671, "beta": 113.78}, "sites": [["Sr", "2a", 0, 0, 0], ["Sr", "4i", 0.1753, 0, 0.6312], ["In", "4i", 0.3126, 0, 0.0597], ["Sn", "4i", 0.4659, 0, 0.6529]], "relaxed_in": "r²SCAN", "starting_structure": "a calculated one from the Alexandria database"}, "values": {"filled_shells": {"In 5s": {"electrons_per_atom": 1.2, "centre_eV": -5.99, "lower_mark_eV": -8.2, "upper_mark_eV": -3.0}, "In 5p": {"electrons_per_atom": 2.6, "centre_eV": -2.25, "lower_mark_eV": -6.5, "upper_mark_eV": -0.5}, "Sn 5s": {"electrons_per_atom": 1.6, "centre_eV": -7.09, "lower_mark_eV": -8.4, "upper_mark_eV": -3.8}, "Sn 5p": {"electrons_per_atom": 3.5, "centre_eV": -1.76, "lower_mark_eV": -4.2, "upper_mark_eV": -0.6}}, "states_at_the_fermi_level_per_eV_per_atom": 0.34, "mean_states_per_eV_per_atom_in_ranges_from_the_fermi_level": {"−1.5 to 0 eV": 0.59, "−0.3 to 0 eV": 0.34, "0 to 0.3 eV": 0.4, "0 to 1.5 eV": 0.46}, "shares_at_the_fermi_level_percent": {"Sr 4d": 38, "In 5p": 28, "Sn 5p": 26, "In 5s": 2, "Sn 5s": 2, "the rest": 4}, "states_at_the_fermi_level_per_eV_per_atom_of_its_element": {"Sr 4d": 0.31, "In 5s": 0.024, "In 5p": 0.34, "Sn 5s": 0.019, "Sn 5p": 0.31}}, "ground_state": {"method": "r²SCAN", "program": "our DFT code", "energy_above_hull_meV_per_atom": 63, "magnetic_order": "none"}, "notes_on_the_results": {"notes": ["Within 1.5 eV of the Fermi level the density of states, per eV and atom and averaged over about 0.1 eV, is highest (0.84) at −1.20 eV. It stays above half of that from −2.83 to −0.43 eV, which reaches beyond those 1.5 eV. Within 1.5 eV of the Fermi level it is lowest (0.33) at −0.15 eV.", "The remaining notes are on the crystal's structure and ground state.", "Another structure of this formula, one built by analogy with a form of Sr₃Al₂Sn₂, in space group Immm, lies 33 meV per atom below the crystal."]}, "run_times": {"this_property": ["Our DFT code, r²SCAN single point with density of states, 2 runs (7 atoms, 320 k-points, 2,025-point k-mesh for the density of states): 71 to 72 s each on 16 vCPUs (Intel Xeon).", "Of these, the runs added for the analysis of the shells (methods run: r²SCAN) used 19 vCPU-minutes.", "Of these, the runs added for the analysis of the Fermi level (methods run: r²SCAN) used 19 vCPU-minutes.", "A calculation may also rest on runs that weren't added for it."]}}